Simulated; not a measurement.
{"step": "SiFCH3* → SiCH3* + F*", "face": "TaSi₂(10-12)", "about": "Part of a network of reactions for the thermal atomic layer deposition of TaSi2 on itself. The slab was cut from the crystal at rev-vdW-DF2's lattice (a = 4.800, c = 6.586 Å), and is 7.6 Å thick, with its lowest 52% of atoms held and Si outermost. In rev-vdW-DF2 it had the lowest surface energy of 24 endings of 6 low-index faces that aren't polar, each in its smallest cell, at chemical potentials midway between those of the film's equilibria with its two neighbouring solids. In rev-vdW-DF2's tests of this slab with Cl, CO and an adatom, a finer k-mesh than the energies' moved an energy of adsorption by up to 0.009 eV (0.6%), a wider cell (where the site was the same) by 0.01 eV (0.7%), and more held layers by 0.06 eV (3.8%), where the percentages are of those energies' mean size.", "method": "Plane-wave PAW DFT in our DFT code. rev-vdW-DF2 made the structures and vibrations, from starts that learned potentials proposed, and r²SCAN+rVV10, optB88-vdW and RPBE are single points on those structures. optB88-vdW is close kin to rev-vdW-DF2, so their agreement shows little, and RPBE has no dispersion, so it binds large fragments too weakly. A star marks what is adsorbed. Each fragment is alone in its cell on a clean face, where a film that grows is crowded and rough. Energies are electronic, with no zero-point energy unless they say so. The slab is Ta27Si60, with its lowest 45 atoms held, in a cell of 1.53 nm² by 25 Å, with a dipole correction. Its k-mesh is 2×2 shifted for structures and 3×3 shifted for energies, which are extrapolated from a Gaussian smearing of 0.2 eV. Each energy had a search for lower electronic states. rev-vdW-DF2's also tested for a magnet, and the other methods have spin only where it found one. Wavenumbers are with the slab held still, so by the reduced mass the stretch of a bond to one of its atoms is too low, by up to about half where that atom is much the lighter. Reactants and products are each at their lowest found, and apart, from runs that aren't among those timed here. Atoms count as bonded within 1.22 times the sum of their covalent radii plus 0.1 Å, and hollows of different stacking aren't told apart.", "search": "The learned potential PET-MAD began 18 scans and 40 guesses with the bonds half made, and refined the lowest, which it also tried at 24 other places. Another learned potential climbed from 32 copies of the lowest tops. DFT tried 3 of the lowest paths, and a lower one may exist. Moves between sites and conformers are taken to be faster than the step. One calculator jumped between all these structures, which is the likely cause of any warning on its trajectory's energy.", "known_errors": ["Against 15 barriers of small molecules on Ru, Rh, Ir and NiAl, derived from measurements (three are those of functionals that match molecular beams, one of them RPBE), the mean absolute error was 0.41 eV (46% of the mean size) in rev-vdW-DF2, 0.50 (55%) in r²SCAN+rVV10, 0.35 (39%) in optB88-vdW and 0.16 (18%) in RPBE. On average rev-vdW-DF2 put the 7 from the gas 0.56 eV (77%) too low, the 5 splittings on the surface 0.29 eV (31%) too low and the 3 recombinations 0.28 eV (22%) too high. In rev-vdW-DF2, 29 differences between them of over 0.2 eV (0.87 on average) were 58% off, and 86% had the right sign. So rev-vdW-DF2 missed our pass mark (0.2 eV and 25%, with differences under 50% off and 85% right in sign). RPBE met it. Trends between faces are barely tested. No measured case had a halogen, a precursor or a large ligand, or was on Mo or a silicide.", "A random 162 steps were searched again on PET-MAD alone, about three times as hard and from another seed. In rev-vdW-DF2 its top was over 0.1 eV lower (about 14% of a typical barrier) in 24, and that much higher in 11. Only 10 of the lower ones were converged saddles that lead to the products, and those were at most 0.5 eV lower.", "As a test of the program alone, VASP made r²SCAN+rVV10 single points on the same structures for 1099 steps of smaller fragments without spin. Its barriers differed from our DFT code's by a mean 0.004 eV (0.6% of their mean size), and by at most 0.03."], "outcome": "The top is a saddle that was converged on DFT's forces, with a negative curvature along its mode. DFT relaxations from its two sides gave the structures before and after it. Those could stop at 0.05 eV/Å, so either may be a shelf and no true minimum.", "top_above_the_reactants_eV": {"rev-vdW-DF2": 0.22, "r²SCAN+rVV10": 0.3, "optB88-vdW": 0.25, "RPBE": 0.45, "range": "0.23 eV, 75% of their mean size (0.08 eV without RPBE)"}, "reaction_energy_eV": {"rev-vdW-DF2": -0.34, "r²SCAN+rVV10": -0.3, "optB88-vdW": -0.25, "RPBE": -0.29, "range": "0.09 eV, 31% of their mean size (0.09 eV without RPBE)", "signs": "agree"}, "rates": {"about": "By transition-state theory, at kT/h over the highest in free energy of the top and the two sides, with no tunnelling, diffusion or count of equivalent paths. Where two fragments meet, a constant is per site, and is to be multiplied by both coverages. The adsorbate's atoms vibrate harmonically on a rigid slab, with imaginary modes and those under 50 cm⁻¹ raised to that, which understates the entropy of what is loosely bound.", "°C": [200, 300, 400], "forward": {"rev-vdW-DF2_zero_point_change_to_the_top_eV": -0.03, "rev-vdW-DF2_prefactor_over_the_top_at_300_°C_per_s": "2.6e+12", "log10_rate_constant_per_s": {"rev-vdW-DF2": [10.4, 10.7, 11.0], "r²SCAN+rVV10": [9.5, 10.0, 10.4], "optB88-vdW": [10.0, 10.4, 10.8], "RPBE": [7.9, 8.7, 9.3], "range": [2.5, 2.0, 1.7], "range_without_RPBE": [0.9, 0.7, 0.6]}}, "backward": {"rev-vdW-DF2_zero_point_change_to_the_top_eV": -0.01, "rev-vdW-DF2_prefactor_over_the_top_at_300_°C_per_s": "2.1e+12", "log10_rate_constant_per_s": {"rev-vdW-DF2": [6.5, 7.5, 8.3], "r²SCAN+rVV10": [6.0, 7.1, 7.9], "optB88-vdW": [7.1, 8.0, 8.7], "RPBE": [4.6, 6.0, 6.9], "range": [2.5, 2.0, 1.8], "range_without_RPBE": [1.1, 0.9, 0.8]}}}, "in_rev-vdW-DF2": {"apart": {"SiFCH3*": "Si to 1 Si and 1 Ta", "SiCH3*": "Si to 2 Si and 2 Ta", "F*": "F to 1 Si"}, "along_the_path": {"before": {"eV_against_the_top_on_the_structures_mesh": -0.11, "parting_Si5–F6_Å": 1.77, "bonded": "Si to 2 Si and 2 Ta; F to 1 Ta"}, "top": {"eV_against_the_top_on_the_structures_mesh": 0.0, "parting_Si5–F6_Å": 2.2, "bonded": "Si to 2 Si and 2 Ta; F to 1 Ta"}, "after": {"eV_against_the_top_on_the_structures_mesh": -0.06, "parting_Si5–F6_Å": 2.71, "bonded": "Si to 2 Si and 2 Ta; F to 1 Ta"}}, "at_the_top": {"bonds_to_the_slab_Å": {"Si5–Si(s)": [2.52, 2.58], "Si5–Ta(s)": [2.59, 2.68], "F6–Ta(s)": [2.07]}, "own_bonds_Å": {"C1–H2": 1.1, "C1–H3": 1.1, "C1–H4": 1.1, "C1–Si5": 1.88, "Si5–F6": 2.2}, "bader_charge_e": -0.56, "bader_charges_e": {"C1": -0.7, "H2": 0.04, "H3": 0.03, "H4": 0.04, "Si5": 0.8, "F6": -0.77}, "work_function_eV": {"clean": 4.94, "with_it": 4.73}, "d_band_centre_of_the_bonded_atoms_when_clean_eV": 0.59, "largest_move_of_a_slab_atom_Å": 1.02, "wavenumbers_cm-1": "118i 74 110 132 152 196 220 253 413 691 751 766 1218 1389 1395 2950 3034 3035", "structure_Å": "C1 0.00 0.00 2.34; H2 -0.57 -0.86 2.71; H3 -0.54 0.93 2.59; H4 0.98 0.01 2.84; Si5 0.22 -0.14 0.48; F6 1.05 -2.16 0.78; Ta(s) -1.34 -0.55 -1.54; Ta(s) 1.73 -1.68 -1.12; Si(s) -0.41 2.01 -0.67; Si(s) 2.46 0.81 -0.37"}}, "notes_on_the_results": {"doubts": ["The top moves an atom of the slab by 1.02 Å, so it doesn't simply lie on the face as that was cut."]}, "run_times": ["a search for a fragment's poses with the learned potential PET-MAD (93 atoms): 589 s on 16 vCPUs (Intel Xeon).", "a search for a step's saddles with the learned potential PET-MAD (93 atoms): 1,056 s on 16 vCPUs (AMD EPYC).", "rev-vdW-DF2 search for a saddle and its ends in our DFT code, with the learned potential PET-MAD choosing the steps (93 atoms): 1,062 s on 16 vCPUs (AMD EPYC).", "rev-vdW-DF2 relaxation of a slab in our DFT code (87 atoms): 36 s on 16 vCPUs (AMD EPYC).", "rev-vdW-DF2 single point on a slab in our DFT code, with a search for lower electronic states, 3 runs (87 to 93 atoms): 24 to 328 s each on 16 vCPUs (AMD EPYC).", "r²SCAN+rVV10 single point on a slab in our DFT code, with a search for lower electronic states, 2 runs (87 to 93 atoms): 135 to 587 s each on 16 vCPUs (AMD EPYC, Intel Xeon).", "optB88-vdW single point on a slab in our DFT code, with a search for lower electronic states, 2 runs (87 to 93 atoms): 43 to 72 s each on 16 vCPUs (AMD EPYC).", "RPBE single point on a slab in our DFT code, with a search for lower electronic states, 2 runs (87 to 93 atoms): 48 to 75 s each on 16 vCPUs (AMD EPYC).", "searches for saddles and their ends with a learned potential, and not DFT (93 atoms): 8 s on one shared H100.", "rev-vdW-DF2 force constants of an adsorbate by finite differences in our DFT code (93 atoms): 736 s on 16 vCPUs (AMD EPYC)."]}